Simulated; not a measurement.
{"series": "Permittivity and gap: perovskite BaZrO₃ with 1 M for Ba and 1 K for Ba in 8 formula units, in the lowest arrangement found, stress-free", "what_changes": "M", "about": "These values are gathered from the members' own records, and the series may have further members that aren't given here. A pair of members is compared in the methods that have both. The methods disagree on it if two put it in opposite orders, each by more than any stated margin, and it's otherwise too close to tell if one is within that margin. Signs are counted likewise. A percentage is null where the mean size is within the margin. Agreement between methods doesn't show that they're right.", "quantities": [{"quantity": "1000 over the mean static permittivity", "methods_and_checks": ["DFT in VASP at 0 K, in small ordered cells, from structures that the learned potential PET-MAD proposed. Each functional has its own relaxations. A ferroelectric cell's permittivity is that of one frozen domain. So a dopant or strain that makes it more polar can lower it here, and yet raise it at room temperature, by bringing the Curie point nearer. No such permittivity has a check against measurements. Of the checks against measurements that bear on such cells, r²SCAN+rVV10 passed 2 and missed 1, as the members' records say. It missed the check of changes with doping and alloying. A doped cell is one arrangement in one shape of cell, either of which can decide the sign of a change."], "members": [{"member": "Bi", "note": "By formal charges, its ions' shifts give a polarisation in µC/cm² of 15.6 in r²SCAN+rVV10, 16.3 in PBEsol and 15.9 in the LDA. Its own record lists a doubt.", "r²SCAN+rVV10": 25.0, "PBEsol": 22.4, "LDA": 24.1}, {"member": "La", "note": "Its own record lists a doubt.", "r²SCAN+rVV10": 20.4, "PBEsol": 18.7, "LDA": 22.6}], "agreement": {"margin": 0.4, "all methods": {"on_each_member's_sign": {"agree": 2, "disagree": 0}, "on_each_pair's_order": {"agree": 1, "disagree": 0}}, "PBEsol against r²SCAN+rVV10": {"on_each_member's_sign": {"agree": 2, "disagree": 0}, "on_each_pair's_order": {"agree": 1, "disagree": 0}, "mean_difference": -2.15, "mean_absolute_difference_as_percent_of_the_mean_size": 9.5, "mean_absolute_difference_in_changes_between_members_as_percent_of_their_mean_size": 19.6}, "LDA against r²SCAN+rVV10": {"on_each_member's_sign": {"agree": 2, "disagree": 0}, "on_each_pair's_order": {"agree": 1, "disagree": 0}, "mean_difference": 0.65, "mean_absolute_difference_as_percent_of_the_mean_size": 6.8, "mean_absolute_difference_in_changes_between_members_as_percent_of_their_mean_size": 67.4}}}, {"quantity": "the permittivity between fields of ±1 MV/cm along the most polarisable axis", "methods_and_checks": ["DFT in VASP at 0 K, in small ordered cells, from structures that the learned potential PET-MAD proposed. Each functional has its own relaxations. For such cells it has no check against measurements. A doped cell is one arrangement in one shape of cell, either of which can decide the sign of a change."], "members": [{"member": "Bi", "note": "Its own record lists a doubt.", "r²SCAN+rVV10": 41.3, "PBEsol": 45.7, "LDA": 41.7}, {"member": "La", "note": "Its own record lists a doubt.", "r²SCAN+rVV10": 47.3, "PBEsol": 54.0, "LDA": 44.3}], "agreement": {"margin": 1.3, "all methods": {"on_each_member's_sign": {"agree": 2, "disagree": 0}, "on_each_pair's_order": {"agree": 1, "disagree": 0}}, "PBEsol against r²SCAN+rVV10": {"on_each_member's_sign": {"agree": 2, "disagree": 0}, "on_each_pair's_order": {"agree": 1, "disagree": 0}, "mean_difference": 5.55, "mean_absolute_difference_as_percent_of_the_mean_size": 12.5, "mean_absolute_difference_in_changes_between_members_as_percent_of_their_mean_size": 38.3}, "LDA against r²SCAN+rVV10": {"on_each_member's_sign": {"agree": 2, "disagree": 0}, "on_each_pair's_order": {"agree": 1, "disagree": 0}, "mean_difference": -1.3, "mean_absolute_difference_as_percent_of_the_mean_size": 3.8, "mean_absolute_difference_in_changes_between_members_as_percent_of_their_mean_size": 56.7}}}, {"quantity": "the gap, in eV", "methods_and_checks": ["DFT in VASP at 0 K, in small ordered cells, from structures that the learned potential PET-MAD proposed. Each functional has its own relaxations, but for the hybrids and any G₀W₀, which are on the r²SCAN+rVV10 structures. Of the checks against measurements that bear on such cells, HSE06 passed 1 and missed none, as the members' records say. A doped cell is one arrangement in one shape of cell, either of which can decide the sign of a change."], "members": [{"member": "Bi", "note": "Its own record lists a doubt.", "r²SCAN+rVV10": 3.78, "PBEsol": 3.26, "LDA": 3.28, "HSE06": 4.8, "dielectric-dependent hybrid": 5.11}, {"member": "La", "note": "Its own record lists a doubt.", "r²SCAN+rVV10": 3.88, "PBEsol": 3.36, "LDA": 3.39, "HSE06": 4.9, "dielectric-dependent hybrid": 5.22}], "agreement": {"margin": 0.02, "all methods": {"on_each_member's_sign": {"agree": 2, "disagree": 0}, "on_each_pair's_order": {"agree": 1, "disagree": 0}}, "PBEsol against r²SCAN+rVV10": {"on_each_member's_sign": {"agree": 2, "disagree": 0}, "on_each_pair's_order": {"agree": 1, "disagree": 0}, "mean_difference": -0.52, "mean_absolute_difference_as_percent_of_the_mean_size": 13.6, "mean_absolute_difference_in_changes_between_members_as_percent_of_their_mean_size": 0.0}, "LDA against r²SCAN+rVV10": {"on_each_member's_sign": {"agree": 2, "disagree": 0}, "on_each_pair's_order": {"agree": 1, "disagree": 0}, "mean_difference": -0.495, "mean_absolute_difference_as_percent_of_the_mean_size": 12.9, "mean_absolute_difference_in_changes_between_members_as_percent_of_their_mean_size": 10.0}, "HSE06 against r²SCAN+rVV10": {"on_each_member's_sign": {"agree": 2, "disagree": 0}, "on_each_pair's_order": {"agree": 1, "disagree": 0}, "mean_difference": 1.02, "mean_absolute_difference_as_percent_of_the_mean_size": 26.6, "mean_absolute_difference_in_changes_between_members_as_percent_of_their_mean_size": 0.0}, "dielectric-dependent hybrid against r²SCAN+rVV10": {"on_each_member's_sign": {"agree": 2, "disagree": 0}, "on_each_pair's_order": {"agree": 1, "disagree": 0}, "mean_difference": 1.34, "mean_absolute_difference_as_percent_of_the_mean_size": 34.9, "mean_absolute_difference_in_changes_between_members_as_percent_of_their_mean_size": 10.0}}}]}